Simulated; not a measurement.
{"title": "Electromigration: the electrons' wind on Hf as it jumps into a vacancy of HfAl", "method": "Plane-wave PAW DFT, at 570 eV with a Fermi–Dirac smearing of 0.1 eV and no spin–orbit coupling, in a cell of 128 sites at the cold lattice. r²SCAN relaxed this named jump's ends, from shaken starts, and its path, by a nudged elastic band of five images that also tried three routes to the side, and searched its start and top for lower electronic states. Other routes through the crystal weren't searched here. On a spline through that band, and with no further relaxation, 19 images (half of them by symmetry) gave self-consistent Hamiltonians on 4×4×4 k-points, which the program projected on s, p and d orbitals on 2×2×2. The highest energy is that of a parabola through the top three. The wind is from our own script, and not from that program. It sets each Hamiltonian into the infinite crystal, solves for the scattered waves at the Fermi level (broadened by 0.06 eV) to all orders, fills them as a current would with one relaxation time for all, and sums their work on the atom and its yielding neighbours. Between images it interpolates the Hamiltonians by a cubic, and takes more points of that wherever the force peaks. PBEsol, RPBE and LAK take the same path, scaled to each one's own volume of the crystal, and start from the same spin state. This is a jump in the bulk, whereas atoms in a thin line mostly move along its boundaries and faces. LAK's energies aren't given.", "our tests": "From cells of 64 sites to ones of 108 or 125, r²SCAN's K changed by 1 to 11% for the own atoms of Al, Cu and Mo, by 9 µΩ·cm (over half of a value near zero) for Rh's, and by 40% for Ni in NiAl. From about 100 sites to twice as many, it changed by 7% for that jump and by 4% for one of Al in CuAl2. Twice as many images changed it by 2% or less for Mn in Cu and Nb in Al3Nb, by 3 and 12 µΩ·cm (17% and nearly all, of values near zero) for Ir in IrAl and Rh in RhSi, and by 6 to 48% for Co in Cu, Rh, Ir, W and Co2Si, whose electronic state seems to switch on the way. A band of 11 images changed it by at most 5% in five crooked jumps, and twice the broadening raised Mo's by 11%. On unrelaxed jumps in PBEsol, a rough second route through the program's own linear response gave the force at the top within about 15% in Cu and Al and 35% in Mo. The single relaxation time is untested, and matters most where electrons and holes nearly cancel.", "lab check": "This method missed its lab check. Against 14 firmly measured effective charges times resistivities, nearly all in noble or simple metals, the main method had the wrong sign in 1 (sodium, whose cold cell distorted), and erred by a factor of 1.7 on average, with a wrong sign counted as tenfold. Against 14 less certain ones it had the wrong sign in 4, and the factor was 3.3. In transition metals its sign was wrong in 3 of 4. Most measurements include the direct force, and laboratories differ severalfold. We found none for Ru, Mo, Rh, Ir, W or a compound.", "host": {"formula": "HfAl", "structure": "CrB type", "space group": "Cmcm (63)", "a, b and c in r²SCAN, Å": [3.251, 10.82, 4.271]}, "jump": {"sites": "from the Hf site to another", "length, Å": 4.12, "in units of a, b and c": [0.0, -0.33, 0.5], "its path, in r²SCAN": "With its copies this jump leads only along chains. By itself it then carries matter only that way, so K along the jump needn't be that of the drift."}, "result": {"about": "K is the current's work over the whole jump, divided by the jump's length, the charge e and the current density. It's negative where the atom is pushed along the electrons' flow, towards the anode, and K over the metal's resistivity is the wind's part of this jump's effective charge Z*. The field's direct force isn't in it. An element's measured Z* combines all the jumps that carry it through the crystal, and a solute's also has the flow of vacancies around it.", "the wind's coefficient K, in µΩ·cm, for a current along the jump": {"r²SCAN": -238, "PBEsol": -226, "RPBE": -231, "LAK": -226}, "K with the Fermi level 0.05 eV lower and higher, in r²SCAN": [-212, -262], "direction": "As calculated, with the current along the jump, the wind pushes it along the electrons' flow in each method, and their range is 5% of their mean. K's real sign may be the opposite, since this method often had the wrong sign against the few, uncertain measurements in transition metals.", "K for other currents, over the jump's length in their direction, in r²SCAN": {"along b": -280, "along c": -123}, "the size of its mean force at 10 MA/cm², in r²SCAN, eV/µm": 0.24, "the highest energy over the start, with no current, eV": {"r²SCAN": 4.47, "PBEsol": 4.3, "RPBE": 4.12}, "rates": {"about": "The common logarithm of (kT/h) exp(−E/kT), per second, for this jump once the vacancy is there, with the highest energy as E. The prefactor is assumed, so it may be a power of ten or two off. In our tests, larger cells changed such barriers by up to 7%, or by up to about 2.5 powers of ten at 105 °C.", "105 °C": {"r²SCAN": -46.7, "PBEsol": -44.4, "RPBE": -42.0}, "400 °C": {"r²SCAN": -20.3, "PBEsol": -19.0, "RPBE": -17.7}}}, "along the path, in r²SCAN": {"the atom's progress along the jump at each image, Å": [-0.08, -0.04, 0.05, 0.19, 0.43, 0.72, 1.05, 1.38, 1.72, 2.06, 2.4, 2.74, 3.07, 3.4, 3.7, 3.93, 4.07, 4.16, 4.21], "energy at each image, eV": [0.0, 0.1, 0.33, 0.7, 1.28, 2.12, 3.06, 3.82, 4.3, 4.47, 4.3, 3.82, 3.06, 2.12, 1.28, 0.7, 0.33, 0.1, 0.0], "K in each stretch between images, µΩ·cm (none where the atom advances under 0.08 Å, though the work there counts in the whole)": [null, 609, 862, 718, -55, -632, -807, -640, -421, -422, -640, -807, -630, -56, 721, 870, 609, null], "its nearest atoms in r²SCAN, Å": {"at the start": ["3 Al at 2.85", "2 Al at 2.88", "2 Al at 3.00", "2 Hf at 3.21", "2 Hf at 3.23", "2 Hf at 3.29"], "at the top": ["4 Al at 2.60"]}, "the whole defect's resistivity, µΩ·cm per at.%": {"by our script, with Ziman's formula, along the jump": {"at the start": 62.2, "at the middle image": 112.0}, "at the start, as a mean over directions": {"by that formula": 45.7, "by the program's own solver, in r²SCAN": 42.9}}}, "series": ["The electrons' wind on the host atoms in conductors for wiring"], "structures, in r²SCAN": {"crystal": {"primitive vectors, Å": [[3.2514, 0.0, 0.0], [0.0, 0.0, 4.271], [1.6257, -5.4098, 0.0]], "atoms, Å": ["Hf 1.6257 -3.6478 1.0678", "Hf 3.2514 -1.762 3.2033", "Al 1.6257 -0.7598 1.0678", "Al 3.2514 -4.6501 3.2033"], "supercell, in primitive vectors": [[-1, 2, 2], [-1, -2, 2], [4, -2, 0]]}, "the jump's two sites, Å": [[1.6257, -3.6478, 1.0678], [1.6257, -7.1719, 3.2033]], "the atom and its nearest at the start, from its first site": ["Hf 0.001 0.058 -0.068", "Al 1.661 -1.015 -2.125", "Al -1.659 -1.015 -2.124", "Al -0.001 2.91 0", "Al 1.517 -1.007 2.136", "Al -1.517 -1.007 2.135", "Al 1.459 -2.556 0.06", "Al -1.456 -2.557 0.06", "Hf -1.617 1.891 -2.143", "Hf 1.616 1.894 -2.143", "Hf 3.226 -0.035 0.053", "Hf -3.226 -0.035 0.052", "Hf 1.618 1.888 2.135", "Hf -1.618 1.888 2.136", "Hf 0.001 -3.515 -2.195", "Hf 0.001 -0.013 -4.243", "Al 3.248 2.873 0.001", "Al -3.247 2.873 0.002", "Hf -0.001 0.058 4.338", "Al -0.001 4.416 -2.135", "Al 0 4.421 2.135"], "the atom and its nearest at the top, from its first site": ["Hf 0 -1.762 1.069", "Al 2.142 -0.877 2.256", "Al 2.142 -2.646 -0.121", "Al -2.143 -0.878 2.257", "Al -2.142 -2.648 -0.12", "Al 1.417 -2.541 4.136", "Al -1.418 -2.54 4.135", "Al 1.418 -0.984 -2", "Al -1.418 -0.984 -2.001", "Hf 0.001 0.038 4.163", "Hf -0.001 -3.562 -2.028", "Hf 3.312 -3.549 2.22", "Hf -3.312 0.024 -0.085", "Hf 3.315 0.024 -0.085", "Hf -3.315 -3.548 2.22", "Hf -1.61 1.882 2.151", "Hf 1.61 -5.405 -0.015", "Hf 1.611 1.883 2.153", "Hf -1.61 -5.407 -0.016", "Al 0.001 2.859 -0.006", "Al 0 -6.383 2.142"]}, "run_times": ["r²SCAN relaxation of the perfect crystal (4 atoms): 24 s on 8 vCPUs (AMD EPYC).", "r²SCAN relaxations and nudged elastic band in the DFT code, in which at least one calculation stopped for want of memory (127 atoms): 7,119 s on 16 vCPUs (Intel Xeon).", "r²SCAN relaxations and nudged elastic band in the DFT code (127 atoms): 307 s on one H100.", "r²SCAN single points along a jump, with their models in local orbitals, in the DFT code (127 atoms): 3,745 s on 32 vCPUs (AMD EPYC).", "PBEsol stresses of the perfect crystal, for its volume, in the DFT code (4 atoms): 81 s on 8 vCPUs (AMD EPYC).", "PBEsol single points along a jump, with their models in local orbitals, in the DFT code (127 atoms): 5,991 s on 32 vCPUs (AMD EPYC).", "RPBE stresses of the perfect crystal, for its volume, in the DFT code (4 atoms): 79 s on 8 vCPUs (AMD EPYC).", "RPBE single points along a jump, with their models in local orbitals, in the DFT code (127 atoms): 9,371 s on 32 vCPUs (AMD EPYC 9755).", "LAK stresses of the perfect crystal, for its volume, in the DFT code (4 atoms): 68 s on 8 vCPUs (AMD EPYC).", "LAK single points along a jump, with their models in local orbitals, in the DFT code (127 atoms): 5,196 s on 32 vCPUs (Intel Xeon).", "r²SCAN residual resistivity in the DFT code (127 atoms): 557 s on 16 vCPUs (AMD EPYC)."]}